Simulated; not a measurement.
{"formula": "DyOF", "space_group": "R-3m", "property": "refractive index and optical absorption", "method": {"name": "r²SCAN by independent particles, moved to HSE06's gap, without excitons, local fields, phonons or spin–orbit coupling", "program": "our DFT code"}, "notes": ["The 4f electrons of Dy are held in the core, so every transition from or to them is missing, and the real crystal can absorb light below these onsets.", "The onsets share the error of HSE06's gap. In our tests on 19 crystals other than halides to which it gave over 6 eV, HSE06 missed the measured gap, mostly an edge of absorption, by 0.65 eV on average, and was usually too narrow.", "Coordinates of k are in the reciprocal axes of the conventional cell.", "The remaining notes are on the crystal's structure and ground state.", "Dy is calculated as trivalent, with its 4f electrons held in the core, so their moment and levels are left out. Its PAW file is pslibrary's, regenerated with an added f projector that was set by agreement with VASP.", "The gap in r²SCAN is usually too narrow, but the 4f levels that are left out, above all Pr's and Tb's, can really lie inside a wide gap, and make the real one narrower still."], "caution": "The crystal's structure or ground state is in some doubt; see the notes after the results.", "values": {"refractive_index_at_long_wavelengths": 1.78, "electronic_permittivity": 3.16, "refractive_index_at_589_nm": 1.8, "refractive_index_at_589_nm_by_polarisation": {"across c": 1.81, "along c": 1.78}, "birefringence_at_long_wavelengths": 0.025, "birefringence_at_589_nm": 0.027, "abbe_number": 62, "onset_of_direct_absorption_at_1_per_μm_eV": 6.68, "onset_above_band_gap_eV": 0.02, "onset_of_direct_absorption_at_10_per_μm_eV": 7.71, "direct_absorption_at_589_nm_per_μm": 0, "efficiency_of_an_ideal_solar_cell_0.5_μm_thick_by_direct_absorption_percent": 0.0}, "structure": {"cell": {"a": 3.789, "c": 18.845}, "sites": [["Dy", "6c", 0, 0, 0.2417], ["O", "6c", 0, 0, 0.1213], ["F", "6c", 0, 0, 0.3696]], "relaxed_in": "r²SCAN", "starting_structure": "a calculated one from the Materials Project"}, "ground_state": {"method": "r²SCAN", "program": "our DFT code", "energy_above_hull_meV_per_atom": 0, "magnetic_order_without_4f_moments": "none"}, "notes_on_the_results": {"notes": ["Every transition is moved up by 1.13 eV, which makes the least direct gap 6.66 eV, as in HSE06. That is also its band gap.", "The transition across r²SCAN's least direct gap, at a point near k = (0.33, 0.33, 0), is weak: its Kane energy 2|p|²/m is 0.15 eV, as a mean over polarisations (0.00 across c and 0.45 along c). The first transition at that point whose mean Kane energy is 1 eV or more lies 1.44 eV higher.", "Some polarisation reaches 1 per μm at 6.66 eV, and at 7.35 eV all of them do, a spread of 0.68 eV. By axis, it is first reached at 7.35 eV across c and 6.66 eV along c.", "Up to 14 eV, the mean ε₂, smoothed, has peaks of 4.7 at 9.1 eV and 6.0 at 11.8 eV.", "The remaining notes are on the crystal's structure and ground state.", "Learned potentials relaxed some other structures of this formula and put them higher, and DFT didn't calculate them, so one may still be lower."], "on_the_method": {"known_error": "We have no test with 4f electrons held in the core, and in our tests on 54 other crystals with direct gaps over 1.2 eV, it missed the refractive index measured below the gap by 3% on average."}}, "run_times": {"this_property": ["Our DFT code, HSE06 single point with band energies (6 atoms, 64 k-points, bands at 3 k-points): 16 s on 16 vCPUs (AMD EPYC).", "Our DFT code, r²SCAN single point with independent-particle optics, 2 runs (6 atoms, 242 k-points): 5 s (1 k-point for the optics, 23 empty bands) and 4.2 min (30 empty bands) on 4 vCPUs.", "Together these used 22 vCPU-minutes."]}}